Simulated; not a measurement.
{"formula": "Rh2NiAl", "space_group": "P4/mmm", "property": "plasma frequency and Fermi velocity", "method": {"name": "r²SCAN", "program": "The DFT code and BoltzTraP2 26.3.1", "known_error": "In our tests on 28 metals, its plasma frequencies missed the measured ones by 13% in the median and were mostly too high, most of all in the magnets Fe and FeSn, at 1.7 and 2.6 times the measured."}, "notes": ["BoltzTraP2 interpolated the bands from 1224 irreducible k-points. The sums over the Fermi surface are at 300 K, without spin–orbit coupling. The plasma frequency is Drude's, unscreened. All electrons are taken to have one mean free path λ, which isn't calculated. Correlations that make electrons heavier are left out.", "These are the figures of the magnetic order that is given, and can change much with that order.", "The remaining notes are on the crystal's structure and ground state.", "r²SCAN can give a metal moments that are too large, or that the real one lacks, and can choose the wrong order."], "values": {"plasma_frequency_eV": 2.88, "rms_fermi_velocity_1e5_m_per_s": 2.04, "resistivity_times_mean_free_path_1e-16_ohm_m2": 15.1, "lowest_plasma_frequency_eV": 2.37, "highest_plasma_frequency_eV": 3.1, "resistivity_times_mean_free_path_along_best_axis_1e-16_ohm_m2": 13.4, "resistivity_times_mean_free_path_along_worst_axis_1e-16_ohm_m2": 20.1}, "structure": {"cell": {"a": 4.143, "c": 2.977}, "sites": [["Rh", "2e", 0, 0.5, 0.5], ["Ni", "1a", 0, 0, 0], ["Al", "1c", 0.5, 0.5, 0]], "relaxed_in": "r²SCAN", "starting_structure": "a calculated one from the Open Quantum Materials Database"}, "ground_state": {"method": "r²SCAN", "program": "dft", "energy_above_hull_meV_per_atom": 24, "magnetic_order": "antiferromagnetic"}, "notes_on_the_results": {"notes": ["The plasma frequency is 3.10 eV in the ab plane and 2.37 along c, with a root mean square of 2.88. On their own k-mesh, these sums have 0.98 states per eV and atom at the Fermi level.", "The resistivity times λ is 13.4 × 10⁻¹⁶ Ω m² in the ab plane and 20.1 along c, with a harmonic mean of 15.1."]}, "run_times": {"this_property": ["r²SCAN single point with band energies, 8 runs (8 atoms, 2,016 k-points, spin-polarised): from 18 s (bands at 84 k-points) to 26 s (bands at 320 k-points) on 16 vCPUs (AMD EPYC), summing to 2.9 min.", "BoltzTraP2, band interpolation and Boltzmann transport, 4 runs (8 atoms): from 9 s (12 bands, 84 irreducible k-points) to 23 s (14 bands, 1,224 irreducible k-points) on 4 vCPUs (AMD EPYC), summing to 50 s.", "Together these used 50 vCPU-minutes."]}}